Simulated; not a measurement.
{"formula": "CsRuCl6", "space_group": "R-3m", "property": "magnetocrystalline anisotropy and orbital moments", "method": {"name": "r²SCAN with spin–orbit coupling, in the projected form, by second variation", "program": "dft", "known_error": "Our tests hardly cover such a crystal, and so don't give its error. r²SCAN has no unique form for spins that can tilt. On 60 random magnets with small cells, in the DFT code but with older PAW data and coarser k-meshes, the spin–orbit part in its multicollinear form, which we trust less, differed from the projected form's by a median of 21%, and had the other sign for 6. In the projected form, second variation came within 10% of self-consistent runs for 56 of the 58 of those that had both."}, "notes": ["In the calculated order, spins are opposed in all of the Ru–Ru pairs at 6.18 Å and in none at 7.95 Å. The real crystal's pattern can be another.", "With 4d and 5d ions we have set three insulators against measurements, whose sizes are uncertain by a factor of two or three. For SrRu₂O₆ and NaOsO₃ r²SCAN gave the measured easy axis, but a smaller size, by up to about five times, or fifteen with canting left out. For (NH₄)₂ReF₆, with rubidium standing in for its ammonium, it gave about twice the size that a powder's susceptibility suggests, and the other sign.", "The anisotropy is for 0 K, and includes the dipolar energy. We haven't tested the orbital moments against measurements.", "The remaining notes are on the crystal's structure and ground state.", "Without a U, the gap in r²SCAN+rVV10 of a compound with moments on an open d shell can be several times too narrow.", "r²SCAN+rVV10 can choose the wrong magnetic order, or give one to a crystal that really has none."], "caution": "Some of these results are doubtful; see the notes after them.", "structure": {"cell": {"a": 9.479, "c": 8.641}, "sites": [["Cs", "3a", 0, 0, 0], ["Ru", "3b", 0, 0, 0.5], ["Cl", "18h", 0.1145, 0.8855, 0.6543]], "relaxed_in": "r²SCAN+rVV10", "starting_structure": "a calculated one, made by putting other elements into a structure from the Materials Project or the Crystallography Open Database and relaxing it with the learned potential PET-OMat"}, "values": {"anisotropy_constant_MJ_per_m3": 0.15, "anisotropy_energy_meV_per_magnetic_atom": 0.21, "easy_axis": "c", "direction_is_clear_of_the_known_error": null, "orbital_moments_μB": {"spins along c": {"Ru": 0.019, "Cl": 0.007}, "spins along a": {"Ru": 0.015, "Cl": 0.006}}}, "ground_state": {"method": "r²SCAN+rVV10", "program": "dft", "energy_above_hull_meV_per_atom": 9, "magnetic_order": "antiferromagnetic"}, "notes_on_the_results": {"notes": ["These values may be far off, even in sign, since it is an insulator whose Ru has a d orbital of the minority spin that is 51% full.", "Spin–orbit coupling is added to the collinear state by second variation. In r²SCAN the spin moments within atomic spheres are Ru ±1.76, Cl ±0.09 μB. Without spin–orbit coupling, and on a rough k-mesh, the gap is about 0.9 eV.", "The easy axis comes out as c. Spins at right angles to it, along a, cost 0.212 meV per magnetic atom more, so K = 0.152 MJ/m³. In our tests on insulators semilocal functionals have missed by as much as this K, so which direction is easiest is in some doubt.", "In meV per magnetic atom, the energy along a less that along c is made of +0.210 from spin–orbit coupling in second variation and +0.002 from the dipolar fields between the atoms (without a sample's shape). Half the change in each element's spin–orbit energy is Cs −0.080, Ru +0.192, Cl +0.104. That splits what two elements cause together equally between them, and would add up to the first part if second order were exact.", "Orbital moments are means over a site's atoms, projected on orthogonalised (Löwdin) atomic orbitals, in second variation, and positive where parallel to the atom's spin.", "The dipolar part is summed over the spin density of the run without spin–orbit coupling. It leaves out each atom's field on itself, taking an atom to be all the points that lie nearest to it. With touching spheres as the atoms, it would be +0.003 meV per magnetic atom, in place of +0.002.", "In its projected form, r²SCAN sees the spin density only along the direction that is being tested, so a tilt of the spins away from that direction has no exchange field.", "The finest k-mesh has 400 points, with a smearing of 0.05 eV. The directions are compared by their free energies at that smearing. The PAW data and the cutoff, of 495 eV, are the defaults of the DFT code.", "The remaining notes are on the crystal's structure and ground state.", "The ground state leaves out spin–orbit coupling, which is strong on Ru, and can change or remove the moments, and with them the order and any gap."]}, "run_times": {"this_property": ["r²SCAN single point (16 atoms, 50 k-points, spin-polarised): 17 s on 4 vCPUs (Intel Xeon).", "NumPy and SciPy, dipolar sum over the spin density: 10 s on 4 vCPUs (Intel Xeon).", "r²SCAN single point with force-theorem magnetic anisotropy, continued from the converged state, 2 runs (16 atoms, 50 k-points, spin-polarised): 56 s and 2.4 min (400-point k-mesh for the non-self-consistent bands) on 4 vCPUs (Intel Xeon).", "Together these used 15 vCPU-minutes."]}}